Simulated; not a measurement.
{"formula": "Ba3AsN", "space_group": "Pnma", "property": "Bader charges", "method": {"name": "r²SCAN+rVV10, with Bader's analysis of the density", "program": "our DFT code", "known_error": "In our tests on over 100 crystals, our DFT code's and VASP's mean charges of an element differed by 0.01 e in the median, and by about 0.3 e at most, in perchlorates, where our DFT code's match a calculation with all the electrons."}, "notes": ["A Bader charge is not an oxidation state: in a salt it's usually smaller, and in an alloy it also counts how the atoms share the space.", "Our own script averages the atoms' charges, and gives any maximum of the density on a bond between two like atoms of a non-metal or metalloid to those atoms."], "caution": "The crystal's structure or ground state is in some doubt; see the notes after the results.", "values": {"mean_charges_e": {"Ba": 1.25, "As": -1.88, "N": -1.88}, "mean_basin_volumes_Å3": {"Ba": 29.1, "As": 47.1, "N": 20.1}}, "structure": {"cell": {"a": 7.679, "b": 10.74, "c": 7.496}, "sites": [["Ba", "4c", 0.0234, 0.25, 0.0759], ["Ba", "8d", 0.2056, 0.0406, 0.7045], ["As", "4c", 0.4534, 0.25, 0.9878], ["N", "4a", 0, 0, 0]], "relaxed_in": "r²SCAN+rVV10", "starting_structure": "a calculated one from the Alexandria database"}, "ground_state": {"method": "r²SCAN+rVV10", "program": "our DFT code", "energy_above_hull_meV_per_atom": 26, "magnetic_order": "none"}, "notes_on_the_results": {"notes": ["The remaining notes are on the crystal's structure and ground state.", "The crystal lies 26 meV per atom above another structure of this formula, one built by analogy with a form of Ba₃SbN, in space group P6_3/mmc.", "At its size, the gap in r²SCAN+rVV10 is typically 20 to 40% too narrow, by our tests, and can be under half the real one."]}, "run_times": {"this_property": ["Our DFT code, r²SCAN+rVV10 single point with Bader charges (20 atoms, 72 k-points): 21 s on 16 vCPUs (AMD EPYC)."]}}